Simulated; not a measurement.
{"formula": "NaInTe2", "space_group": "I4/mcm", "property": "Bader charges", "method": {"name": "r²SCAN+rVV10, with Bader's analysis of the density", "program": "our DFT code", "known_error": "In our tests on over 100 crystals, our DFT code's and VASP's mean charges of an element differed by 0.01 e in the median, and by about 0.3 e at most, in perchlorates, where our DFT code's match a calculation with all the electrons."}, "notes": ["A Bader charge is not an oxidation state: in a salt it's usually smaller, and in an alloy it also counts how the atoms share the space.", "Our own script averages the atoms' charges, and gives any maximum of the density on a bond between two like atoms of a non-metal or metalloid to those atoms.", "The values leave out spin–orbit coupling.", "The remaining notes are on the crystal's structure and ground state.", "Without spin–orbit coupling, a narrow gap in r²SCAN+rVV10 of a compound of Sb, Te, Hg or Tl can be too wide as well as too narrow."], "caution": "The crystal's structure or ground state is in some doubt; see the notes after the results.", "values": {"mean_charges_e": {"Na": 0.87, "In": 0.82, "Te": -0.84}, "mean_basin_volumes_Å3": {"Na": 11.2, "In": 21.7, "Te": 45.2}}, "structure": {"cell": {"a": 8.279, "c": 7.198}, "sites": [["Na", "4a", 0, 0, 0.25], ["In", "4b", 0, 0.5, 0.25], ["Te", "8h", 0.1855, 0.6855, 0]], "relaxed_in": "r²SCAN+rVV10", "starting_structure": "a measured one from the Crystallography Open Database"}, "ground_state": {"method": "r²SCAN+rVV10", "program": "our DFT code", "energy_above_hull_meV_per_atom": 0, "magnetic_order": "none"}, "notes_on_the_results": {"notes": ["The remaining notes are on the crystal's structure and ground state.", "Only estimates put some other structures of this formula higher, so one may still be lower. They rest partly on a stored DFT result in our DFT code's r²SCAN, shifted by a fit to the scale of our DFT code's r²SCAN+rVV10, and partly on a structure that a learned potential relaxed, and DFT didn't."]}, "run_times": {"this_property": ["Our DFT code, r²SCAN+rVV10 single point with Bader charges (8 atoms, 192 k-points): 20 s on 4 vCPUs (AMD EPYC)."]}}